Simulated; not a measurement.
{"formula": "SrCuInSe3", "space_group": "P2_1/m", "property": "relaxed structure and formation energy", "method": {"name": "r²SCAN+rVV10", "program": "dft"}, "notes": ["A learned potential took the relaxation's first steps, and DFT finished it. No distortion of lower symmetry was looked for, except any that an order of spins or orbitals brings, so the crystal may be unstable against one.", "The hull is built from a list of measured and predicted phases of these elements, in the same method. Most of those were relaxed by a learned potential and then loosely by DFT, which in a few left the potential's cell as it was.", "In our tests the cohesive energies of 22 transition metals missed by 0.4 eV per atom on average, and a compound carries its elements' errors in proportion.", "A label such as Se1 counts that element's sites, in the structure's order.", "Our list of phases has no other structure of this formula, so none was compared.", "r²SCAN+rVV10 puts Cu's and Ag's filled d levels too high, so such a compound's gap is typically 0.6 to 1.1 eV too narrow, and can close."], "caution": "Some of these results are doubtful; see the notes after them.", "values": {"formation_energy_eV_per_atom": -1.11, "energy_above_hull_meV_per_atom": 44, "cohesive_energy_eV_per_atom": 3.91, "band_gap_eV": 0.58, "gap_is_direct": true, "least_direct_gap_eV": 0.58, "density_g_per_cm3": 5.75, "volume_Å3_per_atom": 24.19, "magnetic_order": "none", "dimensions_of_bonding": 3, "is_polar": false, "nearest_neighbours_Å": {"Cu–Se": 2.44, "In–Se": 2.69, "Sr–Se": 3.15}, "neighbours": {"Sr": "7 Se at 3.15 to 3.26 Å and 1 Cu at 3.27 Å", "Cu": "4 Se (1 at 2.44, 1 at 2.49 and 2 at 2.54 Å) and 2 Cu at 2.51 Å [CuSe₄ tetrahedron, angles 102 to 119°]", "In": "6 Se at 2.69 to 2.81 Å [InSe₆ octahedron, angles 87 to 93°]", "Se1": "1 Cu at 2.49 Å, 2 In at 2.79 Å and 3 Sr (2 at 3.16 and 1 at 3.26 Å)", "Se2": "3 In (1 at 2.69 and 2 at 2.81 Å) and 2 Sr at 3.15 Å", "Se3": "3 Cu (1 at 2.44 and 2 at 2.54 Å), 1 In at 2.70 Å and 2 Sr at 3.17 Å"}, "shortest_distances_of_other_pairs_Å": {"Cu–In": 3.51, "In–In": 3.96}, "lowest_mixture_of_other_formulas": [{"formula": "CuInSe2", "space_group": "I-42d", "share_of_atoms": 0.667, "formation_energy_eV_per_atom": -0.537, "structure_is_from": "the Materials Project"}, {"formula": "SrSe", "space_group": "Fm-3m", "share_of_atoms": 0.333, "formation_energy_eV_per_atom": -2.388, "structure_is_from": "the Materials Project"}], "energy_above_that_mixture_meV_per_atom": 44}, "structure": {"cell": {"a": 8.383, "b": 4.06, "c": 8.783, "beta": 103.79}, "sites": [["Sr", "2e", 0.1845, 0.25, 0.2462], ["Cu", "2e", 0.065, 0.25, 0.574], ["In", "2e", 0.6677, 0.25, 0.153], ["Se", "2e", 0.1084, 0.25, 0.8641], ["Se", "2e", 0.5625, 0.25, 0.8388], ["Se", "2e", 0.7683, 0.25, 0.4693]], "relaxed_in": "r²SCAN+rVV10", "before_relaxation": {"source": "a calculated one from the Open Quantum Materials Database", "space_group": "P2_1/m", "cell": {"a": 8.472, "b": 4.113, "c": 8.875, "beta": 103.41}, "sites": [["Sr", "2e", 0.1844, 0.25, 0.2479], ["Cu", "2e", 0.0648, 0.25, 0.5754], ["In", "2e", 0.6689, 0.25, 0.1517], ["Se", "2e", 0.1064, 0.25, 0.864], ["Se", "2e", 0.5637, 0.25, 0.8392], ["Se", "2e", 0.7693, 0.25, 0.4687]]}}, "notes_on_the_results": {"notes": ["With a gap as narrow as this crystal's, r²SCAN+rVV10 can put the wrong valley lowest, as it does in Ge.", "Through its 7 Se, Sr shares faces with 2 Sr, edges with 2 Sr, 3 Cu and 4 In, and corners with 3 Cu and 6 In. Through its 4 Se, Cu shares edges with 3 Sr, 2 Cu and 2 In, and corners with 3 Sr, 2 Cu (Cu–Se–Cu 106°) and 1 In. Through its 6 Se, In shares edges with 4 Sr, 2 Cu and 4 In, and corners with 6 Sr and 1 Cu.", "The formation energy is relative to fcc Sr (ferromagnetic in r²SCAN+rVV10, unlike the real metal; the moments lower that metal by about 8 meV per Sr atom), fcc Cu, fcc In and trigonal Se.", "No moments survive from a start with parallel spins.", "The band gap is direct, at Γ. The valence bands are as high at the zone-boundary point k = (0, 0, 0.5), to within 0.01 eV. Here k is in the reciprocal axes of the conventional cell."], "on_the_method": {"known_error": "On compounds with a large volume per atom in our tests, it missed measured formation enthalpies by 0.06 eV per atom and volumes by 1.7% on average. Its competing phases and elements may have used any of our builds. Put on one zero, their energies agreed within 0.13 meV per atom in nine of ten, but about one magnetic run in fifty ended in another state."}}, "run_times": {"relaxation_and_ground_state": ["The learned potential PET-MAD, first guess at the structure, which DFT may not use (12 atoms): 10 s on 4 vCPUs (AMD EPYC).", "r²SCAN+rVV10 single point (12 atoms, 36 k-points, spin-polarised): 21 s on 4 vCPUs (AMD EPYC).", "r²SCAN+rVV10 single point, 2 runs (12 atoms): 12 s (192 k-points) and 12 s (144 k-points) on 16 vCPUs (AMD EPYC).", "r²SCAN+rVV10 relaxation (12 atoms, 72 k-points, 7 steps): 14 s on 16 vCPUs (AMD EPYC).", "r²SCAN+rVV10 single point with band energies, 2 runs (12 atoms, 80 k-points): 9 s (bands at 22 k-points) and 17 s (bands at 153 k-points) on 16 vCPUs (AMD EPYC).", "Together these used 19 vCPU-minutes."]}}